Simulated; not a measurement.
{"formula": "LaNbGe3", "space_group": "P6_3/mmc", "property": "relaxed structure and formation energy", "method": {"name": "r²SCAN", "program": "dft", "known_error": "On alloys and other crystals with few anions or none in our tests, it missed measured formation enthalpies by 0.05 eV per atom and volumes by 1.5% on average. Its competing phases and elements may have used any of our builds. Put on one zero, their energies agreed within 0.13 meV per atom in nine of ten, but about one magnetic run in fifty ended in another state."}, "notes": ["A learned potential took the relaxation's first steps, and DFT finished it. No distortion of lower symmetry was looked for, except any that an order of spins or orbitals brings, so the crystal may be unstable against one.", "The hull is built from a list of measured and predicted phases of these elements, in the same method. Most of those were relaxed by a learned potential and then loosely by DFT, which in a few left the potential's cell as it was.", "In our tests the cohesive energies of 22 transition metals missed by 0.4 eV per atom on average, and a compound carries its elements' errors in proportion.", "The states at the Fermi level are averaged over about 0.1 eV.", "The formation energy is relative to double hcp La, bcc Nb and diamond Ge.", "Our list of phases has no other structure of this formula, so none was compared."], "structure": {"cell": {"a": 6.387, "c": 5.886}, "sites": [["La", "2c", "1/3", "2/3", 0.25], ["Nb", "2a", 0, 0, 0], ["Ge", "6h", 0.7994, 0.5988, 0.25]], "relaxed_in": "r²SCAN", "before_relaxation": {"source": "a calculated one, made by putting other elements into a structure from the Materials Project or the Crystallography Open Database and relaxing it with the learned potential PET-OMat", "space_group": "P6_3/mmc", "cell": {"a": 6.421, "c": 5.941}, "sites": [["La", "2c", "1/3", "2/3", 0.25], ["Nb", "2a", 0, 0, 0], ["Ge", "6h", 0.8005, 0.601, 0.25]]}}, "values": {"formation_energy_eV_per_atom": -0.672, "energy_above_hull_meV_per_atom": 0, "cohesive_energy_eV_per_atom": 5.07, "band_gap_eV": 0.0, "states_at_fermi_level_per_eV_per_atom": 0.52, "unenhanced_sommerfeld_coefficient_mJ_per_K2_per_mol_of_atoms": 1.22, "density_g_per_cm3": 7.18, "volume_Å3_per_atom": 20.8, "magnetic_order": "none", "dimensions_of_bonding": 3, "is_polar": false, "nearest_neighbours_Å": {"Ge–Ge": 2.54, "Nb–Ge": 2.66, "La–Ge": 3.22}, "neighbours": {"La": "12 Ge (6 at 3.22 and 6 at 3.29 Å) [distorted anticuboctahedron]", "Nb": "6 Ge at 2.66 Å and 2 Nb at 2.94 Å", "Ge": "2 Ge at 2.54 Å, 2 Nb at 2.66 Å and 4 La (2 at 3.22 and 2 at 3.29 Å)"}, "shortest_distances_of_other_pairs_Å": {"La–Nb": 3.97}, "lowest_mixture_of_other_formulas": [{"formula": "La3Ge5", "space_group": "Fdd2", "share_of_atoms": 0.533, "formation_energy_eV_per_atom": -0.855, "structure_is_from": "the Materials Project"}, {"formula": "NbGe2", "space_group": "P6_222", "share_of_atoms": 0.314, "formation_energy_eV_per_atom": -0.329, "structure_is_from": "the Materials Project"}, {"formula": "Nb5Ge3", "space_group": "I4/mcm", "share_of_atoms": 0.152, "formation_energy_eV_per_atom": -0.555, "structure_is_from": "Alexandria"}], "energy_above_that_mixture_meV_per_atom": -28}, "notes_on_the_results": {"notes": ["The relaxed crystal is itself among the listed phases, one built by analogy with a form of LaVGe₃.", "No lower state came from starting with parallel or opposed spins."]}, "run_times": {"relaxation_and_ground_state": ["The learned potential PET-MAD, first guess at the structure, which DFT may not use (10 atoms): 24 s on 4 vCPUs (AMD EPYC).", "r²SCAN single point, 11 runs: from 11 s (10 atoms, 4×4×4 k-mesh, spin-polarised) to 59 s (20 atoms, 108 k-points, spin-polarised, light settings) on 4 vCPUs, summing to 4.5 min.", "r²SCAN relaxation (10 atoms, 252 k-points, 4 steps): 11 s on 4 vCPUs (Intel Xeon 6975P-C).", "r²SCAN single point with band energies (10 atoms, 252 k-points, bands at 120 k-points): 18 s on 4 vCPUs (Intel Xeon 6975P-C).", "Together these used 22 vCPU-minutes."]}}